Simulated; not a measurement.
{"formula": "Ba4B11O20F", "space_group": "Cmc2_1", "property": "an insulator's quasiparticle gap, with spin–orbit coupling", "method": {"name": "G₀W₀ with spin–orbit coupling, starting from the crystal as relaxed in r²SCAN", "program": "dft", "run_in": "G₀W₀ with spin–orbit coupling", "as_run": ["G₀W₀ from r²SCAN, by the DFT code, on the structure that r²SCAN relaxed in the DFT code, with the screening's full dependence on frequency and without phonons. Each band edge is then moved as spin–orbit coupling moves it in r²SCAN."], "by_quantity": ["band gap, least direct gap: G₀W₀ from r²SCAN, plus r²SCAN's shift by spin–orbit coupling"], "in_general": "One step of many-body perturbation theory corrects the band edges, usually r²SCAN's. With elements beyond Ni, each then moves as spin–orbit coupling moves it in r²SCAN. Excitons and phonons are left out. On 23 heavy-atom crystals it missed measured gaps by 0.2 eV on average and 0.9 at worst, mostly too wide. Beyond those, CsF's was 0.8 too narrow. Copper's filled d levels make gaps about 1 eV too narrow, probably partly because our basis is incomplete. The DFT code calculates the quasiparticle levels, and r²SCAN's with and without the coupling. Our own scripts extrapolate the first in plane waves and k-points, interpolate them onto the crystal's denser bands, and add the coupling's effect.", "caveats": ["Leaving out phonons usually makes such a gap too wide, but G₀W₀ itself can fall short here, and the two errors then partly cancel: against measured gaps with the phonons' narrowing removed, G₀W₀ from r²SCAN was 0.3 eV too narrow in MgO and 0.9 in LiF.", "No parameter was fitted to measurement, but r²SCAN is G₀W₀'s usual start here because it came nearest to measured gaps in tests, which may have included this crystal."]}, "notes": ["G₀W₀ from r²SCAN, by the DFT code, on the structure that r²SCAN relaxed in the DFT code, with the screening's full dependence on frequency and without phonons. Each band edge is then moved as spin–orbit coupling moves it in r²SCAN.", "Leaving out phonons usually makes such a gap too wide, but G₀W₀ itself can fall short here, and the two errors then partly cancel: against measured gaps with the phonons' narrowing removed, G₀W₀ from r²SCAN was 0.3 eV too narrow in MgO and 0.9 in LiF."], "structure": {"cell": {"a": 18.841, "b": 10.727, "c": 8.648}, "sites": [["Ba", "4a", 0, 0.0845, 0], ["Ba", "4a", 0, 0.3283, 0.3689], ["Ba", "8b", 0.1728, 0.2519, 0.7037], ["B", "4a", 0, 0.3279, 0.7795], ["B", "8b", 0.0652, 0.4167, 0.0112], ["B", "8b", 0.148, 0.2536, 0.1033], ["B", "8b", 0.1627, 0.0993, 0.3143], ["B", "8b", 0.1798, 0.032, 0.0493], ["B", "8b", 0.19, 0.4671, 0.0295], ["O", "4a", 0, 0.2421, 0.6663], ["O", "4a", 0, 0.4761, 0.0544], ["O", "8b", 0.063, 0.369, 0.8481], ["O", "8b", 0.08, 0.3129, 0.1144], ["O", "8b", 0.1224, 0.4878, 0.5188], ["O", "8b", 0.1425, 0.1435, 0.0029], ["O", "8b", 0.1535, 0.0794, 0.4688], ["O", "8b", 0.1652, 0.0014, 0.214], ["O", "8b", 0.1713, 0.2185, 0.262], ["O", "8b", 0.203, 0.3409, 0.0395], ["O", "8b", 0.2434, 0.4471, 0.5291], ["F", "4a", 0, 0.0888, 0.2957]], "relaxed_in": "r²SCAN", "starting_structure": "a measured one from the Crystallography Open Database"}, "values": {"band_gap_by_G₀W₀_plus_r²SCAN's_shift_by_spin–orbit_coupling_in_eV": 8.02, "least_direct_gap_by_G₀W₀_plus_r²SCAN's_shift_by_spin–orbit_coupling_in_eV": 8.02, "excess_of_the_least_direct_gap_over_the_band_gap_by_G₀W₀_plus_r²SCAN's_shift_by_spin–orbit_coupling_in_eV": 0}, "notes_on_the_results": {"notes": ["Band gap in G₀W₀, with spin–orbit coupling: 8.02 eV, direct, at Γ. Other k-points, in another valley or along a flat band, lie so near an edge in energy that whether the gap is direct is too close to tell. Taken at face value, the valence band is about as high at the zone-boundary point k = (0.5, 0.5, 0) as at Γ. Here k is in the reciprocal axes of the conventional cell. Without the coupling the band gap is 8.02 eV. The steps and the error that follow are of that gap.", "In r²SCAN, G₀W₀'s two edge states lie 5.60 eV apart. With bare exact exchange in place of r²SCAN's exchange and correlation they would lie 14.9 eV apart, so screening takes back 6.9 eV. The quasiparticles' weights Z are 0.80 at the top and 0.88 at the bottom.", "Convergence: 9 k-points, with the screening and the empty bands cut off at 100 eV, give an unconverged 7.38 eV. Extrapolating the mesh, from 4 and 9 points, changes that by −0.01 eV. Extrapolating the basis, by runs with harder PAW files and cutoffs of up to 260 eV on a coarser mesh, and by a remainder that is fitted to higher cutoffs in small cells, changes it by +0.64 eV. The numerical error is about ±0.10 eV, mostly from the basis."], "on_the_method": {"caveats": ["The numerical error is about ±0.10 eV, mostly from the basis."], "uncertainty_of_the_calculation": {"band gap": "0.1 eV"}}}, "run_times": {"this_calculation": ["G₀W₀@r²SCAN quasiparticle energies with their ground state, 2 runs (72 atoms): 42 s (1 k-point, 2,335 bands, 105 eV screening cutoff) and 2.2 min (4 k-points, 2,185 bands, 100 eV screening cutoff) on 16 vCPUs (Intel Xeon).", "G₀W₀@r²SCAN quasiparticle energies with their ground state, 3 runs (72 atoms): from 83 s (1 k-point, 4,406 bands, 165 eV screening cutoff) to 7.0 min (1 k-point, 8,520 bands, 260 eV screening cutoff) on 60 vCPUs (Intel Xeon), summing to 12 min.", "G₀W₀@r²SCAN quasiparticle energies with their ground state (72 atoms, 1 k-point, 2,185 bands, 100 eV screening cutoff): 89 s on 4 vCPUs (Intel Xeon).", "r²SCAN single point with band energies, 2 runs (72 atoms, 16 k-points): 30 s (bands at 3 k-points) and 37 s (bands at 2 k-points) on 16 vCPUs (Intel Xeon).", "r²SCAN+SOC single point with band energies (72 atoms, 16 k-points, with a search for the band edges over many further k-points): 2.9 min on 16 vCPUs (AMD EPYC).", "Together these used 14 vCPU-hours."]}}